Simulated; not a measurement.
{"formula": "BaGa2As2O7", "space_group": "R32", "property": "Raman spectrum", "method": {"name": "harmonic modes at Γ, from force constants, Born charges and Raman tensors by perturbation theory in r²SCAN, with Placzek's formula for a powder's areas at 532 nm and 300 K, off resonance", "program": "The DFT code, with our own scripts for the modes, their symmetries and their areas", "known_error": "In our tests on 40 insulators, half of 110 measured Raman lines were met within 1.4%, and nine in ten within 7%; the line of largest area was the one that is measured strongest in 8 of 10 crystals (whose spectra we took from memory), and no efficiency was set against a measured one."}, "notes": ["Strongest means of largest area. Widths aren't calculated, and a narrow line may stand taller.", "Only a few kinds of bond are examined in naming a mode's motion, so it may also stretch others.", "Stability away from Γ wasn't calculated.", "The remaining notes are on the crystal's structure and ground state.", "The gap in r²SCAN is typically 20 to 30% too narrow, by our tests."], "structure": {"cell": {"a": 5.357, "c": 25.048}, "sites": [["Ba", "3a", 0, 0, 0], ["Ga", "6c", 0, 0, 0.4296], ["As", "6c", 0, 0, 0.2302], ["O", "3b", 0, 0, 0.5], ["O", "18f", 0.019, 0.5953, 0.9336]], "relaxed_in": "r²SCAN", "starting_structure": "a calculated one, made by putting other elements into a structure from the Materials Project or the Crystallography Open Database and relaxing it with the learned potential PET-OMat"}, "values": {"lines_allowed_by_symmetry": 16, "strongest_line_cm-1": 621, "strongest_line_percent_of_area": 32, "strongest_line_efficiency_1e-9_per_cm_per_sr": 77, "total_efficiency_1e-9_per_cm_per_sr": 240, "lines": [{"frequency_cm-1": 44, "symmetry": "E", "area_percent_of_strongest": null, "kinetic_energy_and_motion": "O 43%, As 32%, Ga 25%"}, {"frequency_cm-1": 67, "symmetry": "E", "area_percent_of_strongest": 1, "kinetic_energy_and_motion": "O 72%, As 24%"}, {"frequency_cm-1": 88, "symmetry": "E", "area_percent_of_strongest": 26, "kinetic_energy_and_motion": "Ba 71%"}, {"frequency_cm-1": 130, "symmetry": "A1", "area_percent_of_strongest": 24, "kinetic_energy_and_motion": "As 60%, O 39%"}, {"frequency_cm-1": 188, "symmetry": "E", "area_percent_of_strongest": 3, "kinetic_energy_and_motion": "O 56%, Ga 25%, As 19%"}, {"frequency_cm-1": 201, "symmetry": "E", "area_percent_of_strongest": 14, "kinetic_energy_and_motion": "O 52%, Ga 26%, As 21%"}, {"frequency_cm-1": 224, "symmetry": "A1", "area_percent_of_strongest": 21, "kinetic_energy_and_motion": "O 81%, As 18%"}, {"frequency_cm-1": 289, "symmetry": "E", "area_percent_of_strongest": 3, "kinetic_energy_and_motion": "O 56%, Ga 29%, As 15%"}, {"frequency_cm-1": 293, "symmetry": "E", "area_percent_of_strongest": 2, "kinetic_energy_and_motion": "O 59%, Ga 27%"}, {"frequency_cm-1": 316, "symmetry": "A1", "area_percent_of_strongest": 41, "kinetic_energy_and_motion": "Ga 87%"}, {"frequency_cm-1": 517, "symmetry": "E", "area_percent_of_strongest": 32, "kinetic_energy_and_motion": "O 75%"}, {"frequency_cm-1": 528, "symmetry": "E", "area_percent_of_strongest": 8, "kinetic_energy_and_motion": "O 76%"}, {"frequency_cm-1": 621, "symmetry": "A1", "area_percent_of_strongest": 100, "kinetic_energy_and_motion": "O 78%"}, {"frequency_cm-1": 637, "symmetry": "E", "area_percent_of_strongest": 5, "kinetic_energy_and_motion": "O 90%; stretches As–O and Ga–O"}, {"frequency_cm-1": 638, "symmetry": "E", "area_percent_of_strongest": 9, "kinetic_energy_and_motion": "O 90%; stretches As–O and Ga–O"}, {"frequency_cm-1": 794, "symmetry": "A1", "area_percent_of_strongest": 26, "kinetic_energy_and_motion": "O 93%; stretches As–O"}], "optical_modes_by_where_symmetry_allows_them": {"Raman": "5A1", "infrared": "6A2", "Raman and infrared": "11E"}, "mean_electronic_permittivity": 3.04}, "ground_state": {"method": "r²SCAN", "program": "dft", "energy_above_hull_meV_per_atom": 0, "magnetic_order": "none"}, "notes_on_the_results": {"notes": ["Its lines under 50 cm⁻¹ aren't counted among the strongest, in the shares or in the efficiencies. They lie close to the laser's own line, and their areas go nearly as the inverse square of an unsure frequency. As calculated, and in percent of the strongest line above 50 cm⁻¹, the area is 18 at 44 cm⁻¹.", "In the vibration at 621 cm⁻¹, with the largest move of an atom taken as 0.1 Å, the first-order changes of length include −0.03 to +0.08 Å for Ga–O (1.76 to 1.86 Å long, and changing most at 1.86), +0.04 Å for As–O (1.78 Å long) and −0.08 Å for Ba–O (2.78 Å long).", "For the three strongest lines above 50 cm⁻¹, the sites with at least 15% of the kinetic energy are: O2 (78%) in the A1 line at 621 cm⁻¹; Ga (87%) in the A1 line at 316 cm⁻¹; O2 (75%) in the E line at 517 cm⁻¹. An element's sites are numbered in the structure's order.", "Polar modes are given at their transverse frequencies, with only the Raman area that is scattered within about 15 cm⁻¹ of those. Their longitudinal and oblique waves scatter at other frequencies, up to 989 cm⁻¹, and are left out of the lines, the total and the shares."]}, "run_times": {"this_property": ["r²SCAN DFPT Γ-point phonons, permittivity and Born charges with their ground state (12 atoms, 49 k-points, further k-points of its own for the field's response): 27 s on 16 vCPUs (AMD EPYC).", "r²SCAN DFPT Raman tensors and χ⁽²⁾ with their ground state (12 atoms, 3×3×3 k-mesh, 4×4×4 k-mesh for the density and further k-points of its own for the field's response): 33 s on 16 vCPUs (AMD EPYC).", "Together these used 16 vCPU-minutes."]}}